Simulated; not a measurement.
{"formula": "SrTiF6", "space_group": "Fm-3m", "property": "spin–orbit splittings at the band edges", "method": {"name": "r²SCAN with spin–orbit coupling", "program": "dft", "known_error": "In our tests on 11 semiconductors with no atom heavier than tellurium, r²SCAN's split-off energies were typically 5% under the measured ones (in Carrier and Wei, arXiv:cond-mat/0403409), while its gaps are usually too narrow, and its spin splittings have had only one test against measurement (Sakano et al., arXiv:1205.3005)."}, "notes": ["The bands, and so the gap, were made self-consistent with spin–orbit coupling, with no atom moved.", "The crystal has an inversion, which with time reversal keeps every level twofold, so no band's spins are split.", "The remaining notes are on the crystal's structure and ground state.", "The gap of a halide in r²SCAN is typically 25 to 35% too narrow, by our tests."], "structure": {"cell": {"a": 8.571}, "sites": [["Sr", "4a", 0, 0, 0], ["Ti", "4b", 0.5, 0.5, 0.5], ["F", "24e", 0.2817, 0, 0]], "relaxed_in": "r²SCAN", "starting_structure": "a calculated one, made by putting other elements into a structure from the Materials Project or the Crystallography Open Database and relaxing it with the learned potential PET-OMat"}, "values": {"r²SCAN_gap_without_the_coupling_eV": 5.49, "r²SCAN_gap_with_the_coupling_eV": 5.46, "valence_top_at": "Γ", "conduction_bottom_at": "Γ", "valence_split_off_energy_eV": 0.032, "valence_spin_splitting_meV": 0, "valence_spin_splitting_coefficient_α_eV_Å": 0, "conduction_split_off_energy_eV": 0.037, "conduction_spin_splitting_meV": 0, "conduction_spin_splitting_coefficient_α_eV_Å": 0}, "ground_state": {"method": "r²SCAN", "program": "dft", "energy_above_hull_meV_per_atom": 14, "magnetic_order": "none"}, "notes_on_the_results": {"notes": ["Without the coupling, the valence edge at Γ is a threefold level. With it, the edge there is fourfold, counting spins, and a twofold level lies 32 meV lower, which is the split-off energy.", "Without the coupling, the conduction edge at Γ is a threefold level. With it, the edge there is fourfold, counting spins, and a twofold level lies 37 meV higher, which is the split-off energy.", "The remaining notes are on the crystal's structure and ground state.", "The crystal lies 14 meV per atom above another structure of this formula, one built by analogy with a form of BaTiF₆, in space group R-3m."]}, "run_times": {"this_property": ["r²SCAN+SOC single point with band energies (8 atoms, 4×4×4 k-mesh, with a search for the band edges over many further k-points): 5 s on 16 vCPUs (AMD EPYC)."]}}